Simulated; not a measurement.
{"formula": "FeTe2O5", "space_group": "Pna2_1", "property": "electric field gradients and quadrupole couplings", "method": {"name": "r²SCAN+U (U = 2.5 eV on Fe)", "program": "dft", "known_error": "In our tests on 74 crystals, none a known magnet or with a U, 83 quadrupole couplings lay typically 10% from the measured ones, but small ones can be far off, and in four salts with nearly degenerate d orbitals Fe's Mössbauer splittings were mostly 1.6 to 3 times too large."}, "notes": ["The gradients are for atoms at rest. Vzz is the tensor's principal value of largest size. A coupling is the size of eQVzz/h, for the isotope's tabulated quadrupole moment Q (Stone, IAEA, INDC(NDS)-0833, 2021). A site's number counts its element's sites in the structure's order.", "Spin–orbit coupling is left out, which can move the gradients at and beside Te. In our tests it moved some heavy elements' by next to nothing, and Bi's in Bi₂Se₃ by over half.", "The gradients are those of the magnetic state, whose order, uneven filling of the orbitals or slight distortion can give a site a gradient or an asymmetry that the structure's symmetry forbids. Where it makes a site's atoms differ, the largest is given. An NQR line leaves out the hyperfine field of that order, which would split it.", "The remaining notes are on the crystal's structure and ground state.", "In our tests on oxides, the gap in r²SCAN with a U missed measured ones by 0.5 eV on average, and was about as often too wide as too narrow.", "r²SCAN+U can choose the wrong magnetic order, or give one to a crystal that really has none.", "With a U, an order of the d orbitals can distort a crystal far more than it really does."], "caution": "The crystal's structure or ground state is in some doubt; see the notes after the results.", "values": {"sites": {"Fe": {"Vzz_1e21_V_per_m2": 19.3, "asymmetry": 0.55}, "Te1": {"Vzz_1e21_V_per_m2": -48.1, "asymmetry": 0.54}, "Te2": {"Vzz_1e21_V_per_m2": -48.4, "asymmetry": 0.55}, "O1": {"Vzz_1e21_V_per_m2": 11.5, "asymmetry": 0.25, "Vzz_axis": "towards a neighbouring Te", "isotope": "17O", "quadrupole_coupling_size_MHz": 7.15, "highest_NQR_line_MHz": 2.12}, "O2": {"Vzz_1e21_V_per_m2": 11.8, "asymmetry": 0.27, "Vzz_axis": "towards a neighbouring Te", "isotope": "17O", "quadrupole_coupling_size_MHz": 7.3, "highest_NQR_line_MHz": 2.16}, "O3": {"Vzz_1e21_V_per_m2": 11.0, "asymmetry": 0.29, "Vzz_axis": "towards a neighbouring Te", "isotope": "17O", "quadrupole_coupling_size_MHz": 6.78, "highest_NQR_line_MHz": 2.0}, "O4": {"Vzz_1e21_V_per_m2": 11.0, "asymmetry": 0.27, "Vzz_axis": "towards a neighbouring Te", "isotope": "17O", "quadrupole_coupling_size_MHz": 6.81, "highest_NQR_line_MHz": 2.01}, "O5": {"Vzz_1e21_V_per_m2": 10.2, "asymmetry": 0.77, "Vzz_axis": "at 29° to its shortest bond (to Te)", "isotope": "17O", "quadrupole_coupling_size_MHz": 6.34, "highest_NQR_line_MHz": 1.74}}}, "structure": {"cell": {"a": 6.105, "b": 10.836, "c": 7.277}, "sites": [["Fe", "4a", 0.2485, 0.1936, 0], ["Te", "4a", 0.0116, 0.4059, 0.363], ["Te", "4a", 0.0143, 0.9046, 0.1297], ["O", "4a", 0.0533, 0.3199, 0.1428], ["O", "4a", 0.0536, 0.8181, 0.3475], ["O", "4a", 0.1792, 0.545, 0.3065], ["O", "4a", 0.1861, 0.0422, 0.1897], ["O", "4a", 0.2488, 0.815, 0.9935]], "relaxed_in": "r²SCAN+U (U = 2.5 eV on Fe)", "starting_structure": "a calculated one from the Alexandria database"}, "ground_state": {"method": "r²SCAN+U", "program": "dft", "energy_above_hull_meV_per_atom": 23, "magnetic_order": "antiferromagnetic"}, "notes_on_the_results": {"notes": ["By Löwdin's projections, O1's p orbital along the axis of Vzz holds 1.49 electrons, and the two across it 1.82 each on average; O2's p orbital along the axis of Vzz holds 1.49 electrons, and the two across it 1.82 each on average; O4's p orbital along the axis of Vzz holds 1.48 electrons, and the two across it 1.81 each on average. These counts move charge from anions to cations, so they compare only between sites with like neighbours, and to about 0.03 electron. In our tests such counts followed large changes of a gradient, but not always those of about 10%.", "The remaining notes are on the crystal's structure and ground state.", "The crystal's relaxation began in space group Pbcn with 32 atoms in the primitive cell, and didn't keep that symmetry.", "The electrons with a U may settle in several states, and this is the lowest that a search found in this cell."]}, "run_times": {"this_property": ["r²SCAN+U single point with electric field gradients (32 atoms, 90 k-points, spin-polarised): 2.2 min on 16 vCPUs (AMD EPYC).", "r²SCAN+U single point (32 atoms, 90 k-points, spin-polarised): 2.5 min on 16 vCPUs (AMD EPYC).", "Together these used 75 vCPU-minutes."]}}